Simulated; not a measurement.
{"material": "amorphous SiO₂/largely crystalline HfO₂ with an oxide layer of 50% Ga and 50% Ta", "family": "dipole layers between amorphous silica and largely crystalline hafnia", "design": {"dopant": "Ta", "codopant": "Ga", "share": 50}, "added_cations_1e14_per_cm2": {"Ga": 3.63, "Ta": 3.63}, "method": "Learned potentials made this structure. NEP89 quenched the two films, and PET-MAD relaxed them, and then, with every mass set to 25 u, melted the middle of the stack at 5000 K, held it at 3200 K for 4.5 ps, cooled it to 1400 K in 9 ps and then to 100 K, and relaxed it. r²SCAN at 500 eV (PAW, Γ point, dipole correction) then relaxed it for up to 12 steps, towards 0.12 eV/Å. Atoms tagged 0 stayed where the potentials put them, and those tagged 2 moved as one body. The undoped stacks' and crystalline oxides' values were calculated beforehand in the DFT code, with the same PAW files. A threshold shift is the vacuum step of a blank, which is the same stack with a layer of HfO₂, less this stack's.", "check_against_measurements": "This method missed its check: for six elements, differences between mean shifts were 0.32 V off, where 0.25 was allowed and predicting no change gives 0.44. That supports a large change's direction, and not its size. The other quantities are unchecked. No measured shift was compared for Ga.", "limits": "There is no silicon channel, gate metal or fixed charge, and the layer was put at the interface by hand. The potentials have no explicit long-range electrostatics. PET-MAD's energies favour large dipoles more than r²SCAN's do, so it probably exaggerates differences between layers. The slab's free faces can set its gap. The melt's height is fixed by an assumed volume for each oxide, which the added thickness mostly repeats.", "note": "This is one small glass. Its step scatters from glass to glass by 0.6 to 1.2 V, depending on the layer, so only the mean of many is a prediction. A state's shares are as the DFT code divides it among the atoms, and another division would give other shares.", "zero_of_the_shifts": "The blank only adds HfO₂ to HfO₂, which should shift nothing, yet its vacuum step lies 0.26 ± 0.05 V from that of the stack with no layer, for an unknown cause. So the zero of these shifts is unsure by about that much, and those from the blank were mostly more negative than the measured ones.", "threshold_shift_of_all_cells_V": {"mean": 0.022, "standard_error": 0.058, "cells": 127, "mean_from_the_stack_with_no_layer": 0.29}, "r2SCAN": {"vacuum_step_hafnia_less_silica_eV": -1.469, "slab_gap_eV": 4.214, "highest_filled_state_shares": {"O": 0.95, "Si": 0.0, "Hf": 0.04, "Ga": 0.0, "Ta": 0.0}, "lowest_empty_state_shares": {"O": 0.35, "Si": 0.0, "Hf": 0.15, "Ga": 0.03, "Ta": 0.46}, "threshold_shift_V": 0.174, "largest_force_left_eV_per_angstrom": 0.089, "dopants": {"Ga": {"effective_coordination_number": 3.99, "oxygen_bond_angstrom": 1.864, "share_of_its_oxygens_on_Si": 0.43, "share_of_its_oxygens_on_Hf": 0.5}, "Ta": {"effective_coordination_number": 4.62, "oxygen_bond_angstrom": 1.913, "share_of_its_oxygens_on_Si": 0.17, "share_of_its_oxygens_on_Hf": 0.72}}, "Si_O_Si_bridges": 43, "oxygens_on_one_Si": 10, "O_O_bonds": 0}, "structure_from_the_learned_potentials": {"cell_angstrom": [10.5, 10.5, 29.0], "elements": "O O Si O O O O Si O O O Si O O O Si O Si Si O O O O O O O Si O Si Si O O O Si O O Si O Si O Si O O O O Si O O Si O Si O O O O Si O O Si O O Si Si O O Si Si O Si Si O O O O Hf O O O O O O O O O Hf Hf O Hf Hf O O Hf O Hf O O O Hf O Hf Hf O O O O O O Hf Hf O O O Hf Hf O O Hf O Hf O O Hf O O O Hf O O O O Hf Hf O Hf O O O Hf O O O O Hf Hf O O O O O Ga Ta Ga O O Ta O O O O O Ga O O O Ta Ta O Ga", "tags": "100010011000011001001011001001101010111110011001111100111000010011110011221211122212221211122112112121212221221112121211222212211112221121112121111111111111111111111111", "positions_angstrom": [[6.452, 9.382, 9.686], [10.329, 9.98, 5.367], [3.38, 1.358, 6.07], [6.757, 5.049, 8.264], [0.529, 9.428, 10.039], [6.169, 8.656, 5.567], [4.841, 9.188, 7.749], [4.421, 8.76, 11.674], [9.387, 1.934, 19.582], [3.032, 5.545, 5.142], [8.821, 7.913, 5.443], [7.364, 7.682, 6.11], [7.902, 3.769, 6.295], [6.525, 4.997, 10.769], [2.949, 2.319, 10.288], [0.332, 0.782, 6.185], [10.494, 8.426, 7.475], [4.023, 2.136, 9.108], [10.331, 9.633, 8.564], [9.469, 2.91, 8.291], [9.234, 4.369, 10.514], [4.723, 3.605, 8.891], [0.843, 4.134, 14.912], [5.053, 0.95, 9.472], [10.488, 4.592, 6.587], [1.016, 7.548, 5.176], [10.241, 3.537, 9.57], [3.54, 8.05, 5.804], [9.413, 3.357, 6.73], [4.723, 4.462, 14.679], [1.313, 5.683, 12.792], [0.295, 0.471, 7.789], [0.373, 2.316, 10.397], [10.304, 8.426, 5.845], [0.488, 8.663, 12.786], [1.853, 0.997, 5.75], [0.501, 9.914, 11.615], [4.915, 5.682, 15.761], [1.702, 2.057, 11.292], [7.906, 3.698, 12.644], [1.739, 4.334, 13.557], [9.912, 2.078, 5.863], [6.963, 6.157, 5.806], [7.125, 2.877, 9.969], [0.872, 4.595, 9.062], [3.625, 4.202, 5.908], [1.872, 6.428, 7.307], [9.538, 9.81, 15.432], [7.704, 8.562, 9.16], [3.95, 9.154, 10.175], [6.152, 4.121, 9.428], [9.651, 0.115, 12.19], [3.558, 1.579, 7.677], [3.666, 2.724, 5.218], [0.978, 4.961, 17.73], [5.019, 9.861, 9.202], [1.716, 0.498, 11.757], [4.324, 0.111, 5.603], [2.386, 6.914, 5.824], [5.187, 4.408, 6.275], [7.48, 7.823, 7.71], [7.261, 7.639, 11.953], [4.714, 9.126, 6.148], [2.556, 3.998, 7.131], [8.064, 7.691, 10.513], [7.789, 3.929, 11.058], [7.29, 4.957, 13.482], [1.666, 3.053, 12.552], [6.7, 4.818, 6.652], [1.29, 4.928, 7.543], [7.768, 6.344, 12.784], [8.771, 9.727, 8.887], [6.427, 5.708, 23.794], [1.176, 8.462, 22.033], [1.001, 5.709, 19.626], [1.168, 5.734, 21.842], [8.345, 8.099, 18.334], [6.443, 7.728, 16.517], [7.779, 4.931, 15.011], [4.68, 8.464, 22.022], [4.679, 0.488, 21.837], [6.427, 0.458, 23.789], [8.086, 5.275, 18.142], [2.924, 5.709, 23.788], [9.929, 9.582, 22.331], [8.175, 1.745, 23.426], [2.861, 4.559, 20.207], [8.175, 6.994, 23.424], [1.202, 0.839, 19.718], [2.666, 9.722, 20.233], [4.43, 1.892, 17.956], [4.676, 1.746, 23.42], [4.675, 3.212, 22.031], [3.401, 0.655, 16.663], [6.606, 4.581, 20.22], [9.926, 8.146, 23.858], [3.147, 8.225, 12.404], [7.999, 3.374, 19.311], [6.424, 8.149, 23.845], [4.963, 0.824, 19.803], [4.676, 6.998, 23.415], [2.688, 7.074, 14.875], [6.424, 2.899, 23.855], [6.695, 1.836, 19.856], [1.172, 3.209, 22.03], [9.924, 5.704, 23.794], [8.182, 8.458, 22.033], [8.334, 0.251, 19.626], [9.922, 4.328, 22.324], [9.923, 2.897, 23.851], [4.533, 4.375, 18.302], [9.642, 4.57, 20.143], [8.291, 6.391, 19.854], [2.923, 4.33, 22.324], [3.273, 9.099, 16.412], [2.93, 8.148, 23.845], [2.748, 8.678, 18.513], [9.93, 0.456, 23.803], [6.196, 8.651, 18.297], [2.695, 6.948, 19.663], [2.924, 2.898, 23.851], [2.929, 9.581, 22.32], [8.182, 0.483, 21.846], [4.678, 5.734, 21.838], [10.131, 7.066, 19.885], [1.175, 1.745, 23.423], [2.931, 0.457, 23.787], [7.319, 2.741, 17.424], [4.555, 9.905, 18.387], [6.478, 9.753, 20.184], [7.776, 6.252, 16.431], [6.426, 4.33, 22.325], [8.173, 3.205, 22.031], [1.173, 6.996, 23.422], [7.128, 10.482, 17.743], [10.07, 9.946, 20.24], [8.174, 5.733, 21.842], [8.317, 1.029, 16.442], [9.761, 2.46, 16.507], [6.27, 7.101, 19.652], [1.172, 0.487, 21.842], [0.942, 8.125, 17.685], [6.433, 9.581, 22.32], [4.54, 5.931, 19.625], [1.4, 2.615, 18.546], [5.083, 10.161, 12.339], [7.597, 8.882, 13.046], [7.393, 0.581, 14.69], [9.375, 7.232, 15.961], [3.13, 3.162, 19.001], [0.864, 3.346, 16.652], [1.826, 7.352, 13.214], [5.186, 3.147, 15.475], [2.239, 2.148, 16.092], [9.804, 8.687, 17.125], [4.678, 0.455, 15.097], [3.26, 4.354, 14.084], [9.567, 0.008, 17.787], [4.36, 7.356, 17.907], [3.143, 1.735, 20.178], [9.274, 9.544, 13.612], [1.93, 0.083, 18.0], [5.227, 8.384, 14.462], [5.686, 4.82, 13.437], [5.887, 10.088, 14.027], [4.21, 7.496, 15.791], [5.664, 7.698, 11.716], [5.554, 3.208, 17.219]]}, "structure_after_r2SCAN": {"cell_angstrom": [10.5, 10.5, 29.0], "elements": "O O Si O O O O Si O O O Si O O O Si O Si Si O O O O O O O Si O Si Si O O O Si O O Si O Si O Si O O O O Si O O Si O Si O O O O Si O O Si O O Si Si O O Si Si O Si Si O O O O Hf O O O O O O O O O Hf Hf O Hf Hf O O Hf O Hf O O O Hf O Hf Hf O O O O O O Hf Hf O O O Hf Hf O O Hf O Hf O O Hf O O O Hf O O O O Hf Hf O Hf O O O Hf O O O O Hf Hf O O O O O Ga Ta Ga O O Ta O O O O O Ga O O O Ta Ta O Ga", "tags": "100010011000011001001011001001101010111110011001111100111000010011110011221211122212221211122112112121212221221112121211222212211112221121112121111111111111111111111111", "positions_angstrom": [[6.446, 9.355, 9.707], [10.329, 9.98, 5.367], [3.38, 1.358, 6.07], [6.757, 5.049, 8.264], [0.538, 9.378, 10.018], [6.169, 8.656, 5.567], [4.841, 9.188, 7.749], [4.324, 8.632, 11.594], [9.219, 1.752, 19.463], [3.032, 5.545, 5.142], [8.821, 7.913, 5.443], [7.364, 7.682, 6.11], [7.902, 3.769, 6.295], [6.562, 4.932, 10.752], [2.976, 2.254, 10.31], [0.332, 0.782, 6.185], [10.494, 8.426, 7.475], [4.036, 2.119, 9.11], [10.331, 9.633, 8.564], [9.469, 2.91, 8.291], [9.271, 4.271, 10.559], [4.723, 3.605, 8.891], [0.694, 3.992, 14.832], [5.063, 0.93, 9.469], [10.488, 4.592, 6.587], [1.016, 7.548, 5.176], [10.271, 3.492, 9.563], [3.54, 8.05, 5.804], [9.413, 3.357, 6.73], [4.594, 4.307, 14.584], [1.154, 5.563, 12.72], [0.295, 0.471, 7.789], [0.408, 2.22, 10.302], [10.304, 8.426, 5.845], [0.414, 8.578, 12.745], [1.853, 0.997, 5.75], [0.457, 9.834, 11.595], [4.825, 5.523, 15.666], [1.689, 1.958, 11.256], [7.838, 3.559, 12.605], [1.601, 4.23, 13.494], [9.912, 2.078, 5.863], [6.963, 6.157, 5.806], [7.136, 2.825, 9.895], [0.879, 4.577, 9.062], [3.625, 4.202, 5.908], [1.872, 6.428, 7.307], [9.413, 9.659, 15.358], [7.697, 8.535, 9.168], [3.91, 9.11, 10.108], [6.169, 4.089, 9.403], [9.582, 0.026, 12.12], [3.558, 1.579, 7.677], [3.666, 2.724, 5.218], [0.844, 4.792, 17.638], [5.021, 9.84, 9.203], [1.676, 0.412, 11.76], [4.324, 0.111, 5.603], [2.386, 6.914, 5.824], [5.187, 4.408, 6.275], [7.48, 7.823, 7.71], [7.166, 7.508, 11.896], [4.714, 9.126, 6.148], [2.556, 3.998, 7.131], [8.016, 7.594, 10.486], [7.8, 3.828, 11.022], [7.159, 4.802, 13.414], [1.569, 2.943, 12.509], [6.7, 4.818, 6.652], [1.29, 4.928, 7.543], [7.63, 6.222, 12.772], [8.773, 9.701, 8.919], [6.273, 5.518, 23.696], [1.023, 8.272, 21.935], [0.84, 5.538, 19.542], [1.014, 5.545, 21.744], [8.185, 7.925, 18.253], [6.283, 7.6, 16.419], [7.609, 4.762, 14.954], [4.527, 8.274, 21.923], [4.525, 0.299, 21.738], [6.273, 0.268, 23.691], [7.931, 5.11, 18.038], [2.77, 5.52, 23.69], [9.776, 9.392, 22.233], [8.021, 1.555, 23.328], [2.711, 4.37, 20.11], [8.022, 6.804, 23.325], [1.052, 0.65, 19.62], [2.504, 9.526, 20.134], [4.274, 1.704, 17.858], [4.523, 1.557, 23.322], [4.522, 3.023, 21.933], [3.236, 0.479, 16.571], [6.468, 4.409, 20.116], [9.773, 7.957, 23.76], [3.036, 8.044, 12.256], [7.847, 3.197, 19.198], [6.271, 7.96, 23.747], [4.814, 0.645, 19.711], [4.522, 6.809, 23.317], [2.576, 6.916, 14.76], [6.27, 2.709, 23.757], [6.54, 1.662, 19.757], [1.019, 3.02, 21.932], [9.77, 5.515, 23.696], [8.029, 8.269, 21.935], [8.183, 0.069, 19.536], [9.768, 4.139, 22.225], [9.769, 2.707, 23.753], [4.382, 4.192, 18.202], [9.489, 4.385, 20.041], [8.122, 6.207, 19.766], [2.769, 4.14, 22.225], [3.131, 8.919, 16.321], [2.776, 7.959, 23.746], [2.592, 8.491, 18.413], [9.776, 0.267, 23.704], [6.042, 8.481, 18.217], [2.539, 6.759, 19.564], [2.77, 2.708, 23.752], [2.776, 9.392, 22.222], [8.028, 0.293, 21.747], [4.524, 5.544, 21.74], [9.964, 6.88, 19.8], [1.021, 1.556, 23.324], [2.777, 0.268, 23.689], [7.151, 2.562, 17.319], [4.398, 9.715, 18.312], [6.324, 9.581, 20.09], [7.598, 6.102, 16.344], [6.273, 4.14, 22.227], [8.019, 3.016, 21.933], [1.02, 6.806, 23.324], [6.976, 10.303, 17.642], [9.92, 9.768, 20.144], [8.02, 5.543, 21.744], [8.172, 0.868, 16.365], [9.614, 2.311, 16.448], [6.103, 6.929, 19.572], [1.018, 0.297, 21.744], [0.784, 7.928, 17.59], [6.279, 9.392, 22.222], [4.386, 5.746, 19.52], [1.245, 2.431, 18.455], [4.946, 10.032, 12.293], [7.488, 8.761, 12.974], [7.286, 0.428, 14.605], [9.184, 7.081, 15.866], [2.975, 2.977, 18.906], [0.724, 3.184, 16.558], [1.711, 7.223, 13.117], [5.009, 2.972, 15.367], [2.091, 1.979, 15.993], [9.649, 8.516, 17.042], [4.568, 0.276, 15.051], [3.121, 4.276, 14.019], [9.414, -0.17, 17.701], [4.209, 7.158, 17.807], [2.991, 1.547, 20.083], [9.146, 9.468, 13.534], [1.776, -0.105, 17.906], [5.085, 8.227, 14.352], [5.56, 4.621, 13.329], [5.772, 9.933, 13.958], [4.085, 7.335, 15.696], [5.574, 7.576, 11.623], [5.387, 3.023, 17.108]]}, "run_times": ["melt and quench of 2 cells with the learned potential PET-MAD, 64 runs (168 atoms): 1,980 to 5,431 s each on 4 vCPUs (AMD EPYC, Intel Xeon).", "r²SCAN relaxation, 128 runs (168 atoms): 87 to 1,129 s each on 16 vCPUs (AMD EPYC, Intel Xeon).", "HSE06 single point, 4 runs (168 atoms): 411 to 964 s each on 16 vCPUs (AMD EPYC, Intel Xeon)."]}